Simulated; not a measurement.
{"formula": "Mg2MoRh3", "space_group": "P4/mmm", "property": "electric field gradients and quadrupole couplings", "method": {"name": "r²SCAN", "program": "dft", "known_error": "In our tests on 74 crystals, 83 quadrupole couplings of various elements lay typically 10% from the measured ones, and within 25% four times in five, though small ones can be far off."}, "notes": ["The gradients are for atoms at rest. Vzz is the tensor's principal value of largest size. A coupling is the size of eQVzz/h, for the isotope's tabulated quadrupole moment Q (Stone, IAEA, INDC(NDS)-0833, 2021). A site's number counts its element's sites in the structure's order."], "caution": "Some of these results are doubtful; see the notes after them.", "structure": {"cell": {"a": 2.934, "c": 10.194}, "sites": [["Mg", "2g", 0, 0, 0.3393], ["Mo", "1a", 0, 0, 0], ["Rh", "1d", 0.5, 0.5, 0.5], ["Rh", "2h", 0.5, 0.5, 0.168]], "relaxed_in": "r²SCAN", "starting_structure": "a calculated one from the Alexandria database"}, "values": {"sites": {"Mg": {"Vzz_1e21_V_per_m2": -0.04, "asymmetry": 0.0, "Vzz_axis": "along c", "isotope": "25Mg", "quadrupole_coupling_size_MHz": 0.203, "highest_NQR_line_MHz": 0.061}, "Mo": {"Vzz_1e21_V_per_m2": 2.0, "asymmetry": 0.0, "isotope": "95Mo", "quadrupole_coupling_size_MHz": 1.06, "highest_NQR_line_MHz": 0.319}, "Rh1": {"Vzz_1e21_V_per_m2": 5.64, "asymmetry": 0.0}, "Rh2": {"Vzz_1e21_V_per_m2": 3.39, "asymmetry": 0.0}}}, "ground_state": {"method": "r²SCAN", "program": "dft", "energy_above_hull_meV_per_atom": 69, "magnetic_order": "none"}, "notes_on_the_results": {"notes": ["At Mo, Rh1 and Rh2, a coarser mesh of k-points may change the gradient by up to a quarter, or by 0.04 × 10²¹ V/m² where it is small."]}, "run_times": {"this_property": ["r²SCAN single point with electric field gradients (6 atoms, 4,500 k-points): 15 s on 16 vCPUs (AMD EPYC).", "r²SCAN single point with electric field gradients (6 atoms, 2,048 k-points): 20 s on 4 vCPUs (AMD EPYC).", "Together these used 5.3 vCPU-minutes."]}}